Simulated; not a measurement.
{"formula": "Nb2Ru", "space_group": "P-3m1", "property": "optical response and colour of a metal", "method": {"name": "r²SCAN", "program": "dft", "known_error": "In our tests on 21 metals, its reflectance near 633 nm missed the measured one by 4 percentage points in the median, but by 19 to 28 in copper, TiN and AuAl₂, and in an earlier test by 38 in VN."}, "notes": ["The spectrum is that of independent particles, without local fields or spin–orbit coupling. The free electrons' damping isn't calculated, but taken as 0.1 eV. The transitions between bands are smeared by 0.1 eV, and their lifetimes, which would smooth peaks and dips, are left out.", "A reflectance is a flat surface's at normal incidence, and the colour is that of its mirror reflection in daylight. They and ε are means over polarisations. The film is free-standing and has that mean ε, and the sunlight is AM1.5G. The sphere is far smaller than the wavelength, and a value for a range is a mean over photon energy.", "The lowest plasmon is taken as the first energy at which ε₁ rises through zero with an ε₂ under 2, or under 5 if that zero is sharp. The strongest peak of energy loss can lie far higher. Over 8 eV ε₁ often grazes zero, so the plasmon can be many eV wide, and another zero could have counted. Its energy hasn't been tested against measurement."], "structure": {"cell": {"a": 4.529, "c": 5.524}, "sites": [["Nb", "1a", 0, 0, 0], ["Nb", "1b", 0, 0, 0.5], ["Nb", "2d", "1/3", "2/3", 0.1674], ["Ru", "2d", "1/3", "2/3", 0.6627]], "relaxed_in": "r²SCAN", "starting_structure": "a calculated one from the Open Quantum Materials Database"}, "values": {"unscreened_plasma_energy_of_free_electrons_eV": 5.04, "least_unscreened_plasma_energy_over_polarisations_eV": 4.82, "polarisation_of_plasmon_and_onset": "along c", "lowest_plasmon_eV": 10.89, "interband_onset_eV": null, "reflectance_percent": {"450 nm": 63, "550 nm": 67, "633 nm": 68, "650 nm": 69}, "permittivity_at_633_nm": {"ε1": -6.3, "ε2": 45}, "interband_ε2": {"0.5 eV": 40, "0.75 eV": 51, "1 eV": 50, "1.25 eV": 52, "1.5 eV": 58, "2 eV": 43, "3 eV": 23, "5 eV": 16}, "plasmonic_quality_−ε1/ε2_at_633_nm": 0.14, "colour_CIELAB": {"L*": 86, "a*": -1, "b*": 3, "C*": 3}, "sunlight_absorbed_by_an_opaque_piece_percent": 34, "daylight_through_a_10_nm_film_percent": 9, "width_of_hyperbolic_range_eV": 0.0, "absorption_of_a_small_sphere_in_water_um2_per_um3": {"400 to 700 nm": 8.3, "700 to 1350 nm": 2.3}, "mean_interband_ε2_from_800_to_2500_nm": 51}, "ground_state": {"method": "r²SCAN", "program": "dft", "energy_above_hull_meV_per_atom": 0, "magnetic_order": "none"}, "notes_on_the_results": {"notes": ["The free electrons' plasma energy is 5.04 eV (4.8 across c and 5.5 along c). The plasmon is given for light polarised along c, where the crystal conducts best. That polarisation's ε₁ first rises through zero at 0.61 eV, but with an ε₂ of 50 that is too damped to count as a plasmon. The lowest zero that is sharp, or has little loss, is the plasmon at 10.89 eV.", "Up to 8 eV, the mean ε₂ of the transitions between bands has a local peak of 59 at 1.6 eV. For light polarised along c, the ε₂ of the transitions between bands is already over 1 at 0.3 eV, the lowest energy that is looked at, so no onset is given. A clear window, in which it stays under 1 just above the plasmon, is looked for only where the plasmon lies under 5 eV.", "At 633 nm, depending on the polarisation, it reflects 67% across c and 70% along c, a contrast of 3 points.", "The absorption of a small sphere of it in water has no strong, clear peak between 0.5 and 5 eV, but rises to 32 μm² per μm³ by 5 eV. The sphere's plasmon needs ε₁ near −3.5 and a small ε₂.", "From 1.60 eV to 1.82 eV, ε₁ is negative for one polarisation and positive for another. But to count as hyperbolic it has to be larger in size than ε₂ in both, and no such range is 0.05 eV wide. Within that stretch it comes nearest at 1.72 eV, where ε is 6.2 + 59i across c and −6.4 + 56i along c."]}, "run_times": {"this_property": ["r²SCAN single point with independent-particle optics (6 atoms, 800 k-points, 60 empty bands): 7.6 min on 4 vCPUs (AMD EPYC)."]}}